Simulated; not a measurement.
{"formula": "La2Pd5Al3", "space_group": "Ibam", "property": "orbital make-up of the electronic states", "method": {"name": "r²SCAN, with Löwdin's projections of the states", "program": "our DFT code", "known_error": "In our tests on 61 crystals, our DFT code and VASP agreed within 0.05 eV on a centre and 1 point on a share nine times in ten, but another choice of orbitals often changes a share by 10 to 60% of itself, and typically moves a centre by 0.1 eV, or by 0.3 for an early metal's d and 0.7 for a metal's p."}, "notes": ["Our DFT code projects the states on free atoms' orbitals, made orthogonal by Löwdin's method, and our own script averages over energy, so counts and shares are approximate.", "A shell's centre is the mean energy of the middle 80% of its filled states, over all its element's atoms, and its marks are the means around their 10% and 90% points. Its count includes its share of the bonds, so a formally empty shell has one too.", "Energies are from the Fermi level, and states are counted down to −12 eV, or −17 for La 5d and Al 3p. A shell may have gaps between its marks, so its centre is a mean and needn't be a level. Weight in a distant band can pull a mark far out, and the centre too.", "Densities of states are of both spins, and are converged to about 5%, except beside narrow peaks and in dips. Those at the Fermi level are averaged over about 0.1 eV, so beside a steep edge they take in its tail.", "The rest of the states lies in shells that aren't named, such as most elements' outer s, or in no orbital, as between the atoms. Most metals' empty p shells aren't projected on, so their neighbours' counts and shares take in part of that weight.", "The d shell of La is wide enough to take in part of the neighbours' states, so its weight in the filled states and at the Fermi level can be too high.", "The f shell of La is empty in the free atom, so its count is mixed in from other states, and its weight in the filled states and at the Fermi level depends much on the projection."], "values": {"filled_shells": {"La 5d": {"electrons_per_atom": 2.0, "centre_eV": -2.55, "lower_mark_eV": -5.6, "upper_mark_eV": -0.3}, "La 4f": {"electrons_per_atom": 0.2, "centre_eV": -2.07, "lower_mark_eV": -4.3, "upper_mark_eV": -0.2}, "Pd 4d": {"electrons_per_atom": 9.3, "centre_eV": -3.41, "lower_mark_eV": -4.7, "upper_mark_eV": -2.0}, "Al 3p": {"electrons_per_atom": 2.0, "centre_eV": -2.82, "lower_mark_eV": -5.3, "upper_mark_eV": -0.3}}, "states_at_the_fermi_level_per_eV_per_atom": 0.53, "mean_states_per_eV_per_atom_in_ranges_from_the_fermi_level": {"−1.5 to 0 eV": 0.45, "−0.3 to 0 eV": 0.57, "0 to 0.3 eV": 0.48, "0 to 1.5 eV": 0.57}, "shares_at_the_fermi_level_percent": {"Al 3p": 35, "La 5d": 25, "Pd 4d": 21, "La 4f": 3, "the rest": 16}, "states_at_the_fermi_level_per_eV_per_atom_of_its_element": {"La 5d": 0.68, "La 4f": 0.085, "Pd 4d": 0.23, "Al 3p": 0.62}}, "structure": {"cell": {"a": 10.78, "b": 12, "c": 6.018}, "sites": [["La", "8j", 0.2301, 0.1332, 0], ["Pd", "4a", 0, 0, 0.25], ["Pd", "8g", 0, 0.281, 0.25], ["Pd", "8j", 0.172, 0.4017, 0], ["Al", "4b", 0.5, 0, 0.25], ["Al", "8j", 0.0971, 0.8599, 0]], "relaxed_in": "r²SCAN", "starting_structure": "a calculated one from the Alexandria database"}, "ground_state": {"method": "r²SCAN", "program": "our DFT code", "energy_above_hull_meV_per_atom": 46, "magnetic_order": "none"}, "notes_on_the_results": {"notes": ["Within 1.5 eV of the Fermi level the density of states, per eV and atom and averaged over about 0.1 eV, is highest (0.71) at +0.70 eV. Within 1.5 eV of the Fermi level it is lowest (0.31) at −0.60 eV."]}, "run_times": {"this_property": ["Our DFT code, r²SCAN single point with density of states (20 atoms, 7×7×7 k-mesh, 12×12×12 k-mesh for the density of states): 3.6 min on 16 vCPUs (Intel Xeon)."]}}